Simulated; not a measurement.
{"formula": "MnP2S6", "space_group": "C2", "property": "infrared spectrum", "method": {"name": "r²SCAN+rVV10, from the harmonic vibrations at Γ and the Born charges, with those charges from Berry phases, and with the electronic permittivity in HSE06", "program": "dft", "known_error": "In our tests of r²SCAN on 200 measured infrared and Raman lines of 41 crystals, half of the frequencies were within 1.6% and nine in ten within 7%, soft ones worst, but no intensity was compared with a measurement; none of those tests was on a magnet."}, "notes": ["In our tests HSE06's electronic permittivity was 5% below the measured one in MnO, and 7 to 25% below PBEsol+U's in four oxides.", "By symmetry, the optical modes are 12A + 12B, seen in both Raman and infrared spectra.", "Only a few kinds of bond are examined in naming a mode's motion, so it may also stretch others.", "The lines are at their harmonic, transverse frequencies. Stability away from Γ wasn't calculated. Intensities are areas, averaged over directions and for a mole of the formula as it's written. A relative one has the largest as 100. Brackets give the direction of the field that is absorbed. Only the main shares of the kinetic energy are given.", "The remaining notes are on the crystal's structure and ground state.", "Without a U, the gap in r²SCAN+rVV10 of a compound with moments on an open d shell can be several times too narrow.", "r²SCAN+rVV10 can choose the wrong magnetic order, or give one to a crystal that really has none."], "caution": "Some of these results are doubtful; see the notes after them.", "values": {"infrared_active_lines": 24, "strongest_line_cm-1": 570, "its_intensity_km_per_mol": 662, "total_intensity_km_per_mol": 3002, "highest_polar_longitudinal_frequency_cm-1": 593, "lines": [{"frequency_cm-1": 108, "symmetry": "B (⊥ b)", "relative_intensity": 0, "raman_active": true, "kinetic_energy": "S 93%"}, {"frequency_cm-1": 110, "symmetry": "A (∥ b)", "relative_intensity": 1, "raman_active": true, "kinetic_energy": "S 93%"}, {"frequency_cm-1": 145, "symmetry": "B (⊥ b)", "relative_intensity": 0, "raman_active": true, "kinetic_energy": "S 91%"}, {"frequency_cm-1": 159, "symmetry": "B (⊥ b)", "relative_intensity": 4, "raman_active": true, "kinetic_energy": "S 91%"}, {"frequency_cm-1": 161, "symmetry": "A (∥ b)", "relative_intensity": 3, "raman_active": true, "kinetic_energy": "S 95%"}, {"frequency_cm-1": 165, "symmetry": "A (∥ b)", "relative_intensity": 3, "raman_active": true, "kinetic_energy": "S 95%"}, {"frequency_cm-1": 189, "symmetry": "B (⊥ b)", "relative_intensity": 0, "raman_active": true, "kinetic_energy": "P 51%, Mn 32%, S 17%"}, {"frequency_cm-1": 207, "symmetry": "B (⊥ b)", "relative_intensity": 8, "raman_active": true, "kinetic_energy": "S 78%, P 16%"}, {"frequency_cm-1": 208, "symmetry": "A (∥ b)", "relative_intensity": 9, "raman_active": true, "kinetic_energy": "S 78%, P 15%"}, {"frequency_cm-1": 225, "symmetry": "B (⊥ b)", "relative_intensity": 0, "raman_active": true, "kinetic_energy": "S 45%, Mn 37%, P 18%"}, {"frequency_cm-1": 226, "symmetry": "A (∥ b)", "relative_intensity": 0, "raman_active": true, "kinetic_energy": "S 45%, Mn 36%, P 18%"}, {"frequency_cm-1": 257, "symmetry": "A (∥ b)", "relative_intensity": 0, "raman_active": true, "kinetic_energy": "S 98%"}, {"frequency_cm-1": 276, "symmetry": "B (⊥ b)", "relative_intensity": 0, "raman_active": true, "kinetic_energy": "S 87%"}, {"frequency_cm-1": 276, "symmetry": "A (∥ b)", "relative_intensity": 1, "raman_active": true, "kinetic_energy": "S 85%"}, {"frequency_cm-1": 294, "symmetry": "B (⊥ b)", "relative_intensity": 66, "raman_active": true, "kinetic_energy": "S 62%, Mn 37%"}, {"frequency_cm-1": 295, "symmetry": "A (∥ b)", "relative_intensity": 61, "raman_active": true, "kinetic_energy": "S 65%, Mn 34%"}, {"frequency_cm-1": 351, "symmetry": "B (⊥ b)", "relative_intensity": 14, "raman_active": true, "kinetic_energy": "S 58%, Mn 38%"}, {"frequency_cm-1": 379, "symmetry": "A (∥ b)", "relative_intensity": 0, "raman_active": true, "kinetic_energy": "S 90%"}, {"frequency_cm-1": 435, "symmetry": "B (⊥ b)", "relative_intensity": 1, "raman_active": true, "kinetic_energy": "S 72%, P 25%", "motion": "stretches P–S"}, {"frequency_cm-1": 550, "symmetry": "A (∥ b)", "relative_intensity": 41, "raman_active": true, "kinetic_energy": "P 60%, S 40%", "motion": "stretches P–S"}, {"frequency_cm-1": 552, "symmetry": "B (⊥ b)", "relative_intensity": 43, "raman_active": true, "kinetic_energy": "P 60%, S 40%", "motion": "stretches P–S"}, {"frequency_cm-1": 570, "symmetry": "B (⊥ b)", "relative_intensity": 100, "raman_active": true, "kinetic_energy": "P 59%, S 41%", "motion": "stretches P–S"}, {"frequency_cm-1": 575, "symmetry": "A (∥ b)", "relative_intensity": 98, "raman_active": true, "kinetic_energy": "P 59%, S 41%", "motion": "stretches P–S"}, {"frequency_cm-1": 590, "symmetry": "A (∥ b)", "relative_intensity": 0, "raman_active": true, "kinetic_energy": "P 88%", "motion": "stretches P–P"}]}, "structure": {"cell": {"a": 5.838, "b": 10.119, "c": 6.648, "beta": 106.48}, "sites": [["Mn", "2a", 0, 0, 0], ["P", "4c", 0.0549, 0.6671, 0.1684], ["S", "4c", 0.2249, 0.8428, 0.247], ["S", "4c", 0.231, 0.0057, 0.7564], ["S", "4c", 0.2418, 0.1523, 0.2439]], "relaxed_in": "r²SCAN+rVV10", "starting_structure": "a calculated one from the Alexandria database"}, "ground_state": {"method": "r²SCAN+rVV10", "program": "dft", "energy_above_hull_meV_per_atom": 40, "magnetic_order": "antiferromagnetic", "kind_of_order_is_decided_in_this_method": false}, "notes_on_the_results": {"notes": ["The second strongest line, at 575 cm⁻¹, is 98% as strong as the strongest, so a small error could make them change places.", "The Born charges, as means over directions and each element's atoms, are 2.07 for Mn, 2.15 for P and −1.06 for S. A line's dipole needn't follow from the mean Born charges, since their principal values run from 1.49 to 2.37 for Mn, from 0.38 to 3.07 for P and from −2.31 to −0.04 for S.", "The remaining notes are on the crystal's structure and ground state.", "The magnetic order is undecided, since the lowest states are too close to rank with confidence.", "The gap depends on the order: in r²SCAN+rVV10 and on the same k-points, another state, with a net moment of 3.0 μB per formula unit, has a gap that is 0.14 eV narrower."]}, "run_times": {"this_property": ["r²SCAN+rVV10 finite-difference Γ-point phonons with their ground state (18 atoms, 54 k-points, spin-polarised): 6.4 min on 16 vCPUs (Intel Xeon).", "r²SCAN+rVV10 single point with Berry-phase polarisation, 28 runs (18 atoms, 147 k-points, spin-polarised): 20 s to 1.8 min each on 16 vCPUs, summing to 24 min.", "HSE06 single point (18 atoms, 30 k-points, spin-polarised): 29 s on 16 vCPUs (AMD EPYC).", "HSE06 DFPT permittivity and Born charges with their ground state (18 atoms, 30 k-points, further k-points of its own for the field's response, spin-polarised): 9.5 min on 32 vCPUs (Intel Xeon).", "Together these used 13 vCPU-hours."]}}